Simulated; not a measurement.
{"material": "amorphous SiO₂/largely crystalline HfO₂ with an oxide layer of 75% Gd and 25% Ca", "family": "dipole layers between amorphous silica and largely crystalline hafnia", "design": {"dopant": "Gd", "codopant": "Ca", "share": 25}, "added_cations_1e14_per_cm2": {"Ca": 1.81, "Gd": 5.44}, "method": "Learned potentials made this structure. NEP89 quenched the two films, and PET-MAD relaxed them, and then, with every mass set to 25 u, melted the middle of the stack at 5000 K, held it at 3200 K for 4.5 ps, cooled it to 1400 K in 9 ps and then to 100 K, and relaxed it. r²SCAN in VASP at 420 eV (PAW, Γ point, dipole correction) then relaxed it for up to 12 steps, towards 0.12 eV/Å. Atoms tagged 0 stayed where the potentials put them, and those tagged 2 moved as one body. A threshold shift is the vacuum step of a blank, which is the same stack with a layer of HfO₂, less this stack's. The learned potential is poor for open 4f shells, so it melted Y in place of Gd, and only the DFT relaxation tells the two apart. There Gd is trivalent, with its 4f electrons held in the core, so their levels are left out of the gap. Our DFT code has no PAW file of Eu, Gd or Yb with 4f in the core, so VASP calculated these cells. The undoped ones are our DFT code's.", "check_against_measurements": "This method missed its check: for six elements, differences between mean shifts were 0.32 V off, where 0.25 was allowed and predicting no change gives 0.44. That supports a large change's direction, and not its size. The other quantities are unchecked. No measured shift was compared for Ca. Measured with Gd alone, in other stacks: about −0.35 V from a cap of unknown dose, though +0.11 V without the gate's silicon overlayer (Caraveo-Frescas et al., Applied Physics Letters, 2012).", "limits": "There is no silicon channel, gate metal or fixed charge, and the layer was put at the interface by hand. The potentials have no explicit long-range electrostatics. PET-MAD's energies favour large dipoles more than r²SCAN's do, so it probably exaggerates differences between layers. The slab's free faces can set its gap. The melt's height is fixed by an assumed volume for each oxide, which the added thickness mostly repeats.", "note": "This is one small glass. Its step scatters from glass to glass by 0.6 to 1.2 V, depending on the layer, so only the mean of many is a prediction. A state's shares are of its weight inside VASP's PAW spheres, and another division would give other shares.", "zero_of_the_shifts": "The blank only adds HfO₂ to HfO₂, which should shift nothing, yet its vacuum step lies 0.26 ± 0.05 V from that of the stack with no layer, for an unknown cause. So the zero of these shifts is unsure by about that much, and those from the blank were mostly more negative than the measured ones.", "threshold_shift_of_all_cells_V": {"mean": -0.67, "standard_error": 0.079, "cells": 127, "mean_from_the_stack_with_no_layer": -0.409}, "r2SCAN": {"vacuum_step_hafnia_less_silica_eV": -0.12, "slab_gap_eV": 3.84, "highest_filled_state_shares": {"O": 0.93, "Si": 0.0, "Hf": 0.07, "Gd": 0.0, "Ca": 0.0}, "lowest_empty_state_shares": {"O": 0.28, "Si": 0.06, "Hf": 0.2, "Gd": 0.45, "Ca": 0.01}, "threshold_shift_V": -1.17, "largest_force_left_eV_per_angstrom": 0.273, "dopants": {"Ca": {"effective_coordination_number": 5.02, "oxygen_bond_angstrom": 2.385, "share_of_its_oxygens_on_Si": 0.33, "share_of_its_oxygens_on_Hf": 0.67}, "Gd": {"effective_coordination_number": 4.73, "oxygen_bond_angstrom": 2.267, "share_of_its_oxygens_on_Si": 0.35, "share_of_its_oxygens_on_Hf": 0.74}}, "Si_O_Si_bridges": 43, "oxygens_on_one_Si": 10, "O_O_bonds": 0}, "structure_from_the_learned_potentials": {"cell_angstrom": [10.5, 10.5, 29.0], "elements": "O O O Si O Si Si Si Si O O O Si O O Si O O Si O Si O O Si O Si O Si O Si O O O O O Si O O Si O Si O O O O O O Si O O O O O O O Si O Si Si Si Si O Si O O O O O Si O O O O Hf O Hf Hf O O O O O O O O O Hf Hf O O O Hf O Hf O O O O Hf O Hf O O O Hf O Hf Hf O O O O Hf Hf Hf O Hf Hf O Hf O O O Hf Hf Hf O O O Hf O Hf O O O O O O O O Hf O O O O Gd Gd O O O O Gd O O Gd Gd O O Ca O Ca Gd O", "tags": "1010011110010111110000110000100011111101010100100001000111101011010101002212212212222111212111222221221121112122122111121111221212211121211112221111111111111111111", "positions_angstrom": [[2.376, 5.176, 10.404], [8.64, 5.703, 7.471], [2.213, 9.794, 9.018], [5.654, 4.928, 6.661], [6.681, 10.021, 8.771], [5.984, 0.948, 9.066], [1.959, 4.231, 13.467], [3.703, 4.563, 11.121], [1.439, 4.708, 9.133], [6.353, 4.644, 8.108], [8.553, 8.902, 7.353], [9.594, 1.972, 11.202], [1.719, 0.686, 8.452], [7.837, 0.432, 12.276], [7.428, 6.072, 11.773], [8.174, 0.462, 13.901], [4.58, 0.774, 9.851], [9.757, 0.018, 14.037], [2.967, 1.622, 5.883], [2.766, 3.223, 5.572], [8.082, 9.222, 8.85], [2.188, 3.916, 7.941], [8.06, 7.858, 9.779], [10.407, 3.353, 11.338], [8.873, 7.211, 5.324], [7.969, 4.474, 8.318], [9.904, 9.843, 5.312], [2.728, 4.519, 6.526], [6.946, 3.637, 12.254], [0.227, 0.651, 5.853], [0.451, 7.987, 6.694], [4.494, 1.259, 5.39], [2.94, 0.937, 12.001], [8.94, 10.269, 9.845], [8.189, 4.427, 9.877], [2.635, 8.297, 9.335], [1.903, 1.638, 9.76], [4.848, 5.727, 11.046], [8.563, 2.838, 5.93], [1.108, 3.232, 12.443], [8.208, 5.837, 5.9], [7.123, 1.673, 10.006], [2.876, 1.287, 7.477], [3.014, 5.717, 17.684], [8.455, 3.114, 7.544], [5.592, 3.574, 5.796], [3.446, 4.312, 12.739], [9.53, 8.482, 6.14], [0.432, 0.506, 7.469], [6.58, 5.996, 5.853], [1.726, 0.815, 5.191], [1.517, 7.803, 10.363], [4.114, 5.325, 6.787], [0.811, 6.047, 8.48], [7.326, 1.817, 5.515], [7.687, 7.616, 11.356], [6.172, 8.157, 11.566], [3.357, 1.564, 10.598], [4.751, 7.409, 11.261], [1.43, 6.865, 7.228], [8.34, 0.96, 10.833], [1.761, 5.754, 6.077], [7.92, 4.562, 11.469], [0.32, 3.813, 9.845], [8.563, 4.352, 5.245], [3.974, 3.106, 10.541], [5.712, 1.647, 7.629], [4.116, 8.114, 9.972], [5.797, 2.002, 6.058], [8.941, 7.967, 12.352], [2.737, 7.598, 7.858], [9.898, 2.016, 5.549], [8.224, 3.07, 21.996], [9.698, 10.069, 23.38], [7.602, 3.251, 17.697], [9.7, 3.069, 23.38], [1.861, 8.319, 22.277], [7.222, 8.54, 20.163], [0.494, 4.817, 23.748], [2.974, 6.569, 21.992], [6.155, 4.225, 15.545], [5.695, 6.571, 21.799], [8.553, 1.32, 23.809], [3.302, 4.819, 23.807], [8.222, 6.572, 21.996], [4.864, 0.154, 16.716], [4.519, 4.835, 16.646], [2.969, 7.46, 14.339], [0.493, 8.32, 23.751], [2.37, 0.635, 15.128], [5.694, 10.069, 21.799], [8.25, 10.378, 19.248], [1.586, 8.192, 20.218], [9.832, 7.08, 19.719], [0.447, 3.068, 21.792], [5.742, 1.319, 23.756], [2.976, 3.069, 21.992], [8.553, 8.321, 23.809], [4.448, 3.068, 23.382], [7.074, 1.302, 20.094], [7.111, 1.32, 22.284], [3.3, 1.32, 23.806], [4.009, 2.878, 16.858], [7.662, 1.749, 14.694], [7.112, 4.82, 22.282], [7.484, 10.456, 17.451], [2.591, 6.509, 19.466], [1.241, 10.112, 19.343], [0.445, 10.068, 21.793], [5.896, 8.219, 17.974], [0.445, 6.57, 21.794], [8.554, 4.822, 23.808], [7.973, 3.174, 19.6], [7.109, 8.321, 22.286], [1.863, 4.818, 22.277], [2.963, 9.381, 18.528], [3.012, 9.707, 16.555], [6.174, 9.023, 16.263], [9.621, 4.312, 19.695], [4.445, 10.069, 23.383], [3.799, 5.77, 15.029], [1.513, 0.581, 17.504], [1.928, 4.721, 20.165], [6.295, 6.721, 19.454], [1.862, 1.32, 22.276], [9.698, 6.57, 23.38], [8.316, 6.602, 18.596], [5.742, 4.819, 23.753], [1.326, 8.492, 13.343], [4.445, 6.568, 23.383], [5.697, 3.068, 21.798], [2.174, 2.236, 16.469], [0.647, 6.535, 18.452], [7.407, 9.684, 14.616], [3.3, 8.319, 23.805], [5.864, 5.575, 17.842], [0.493, 1.32, 23.748], [1.781, 1.366, 20.142], [9.883, 9.098, 19.199], [9.596, 1.526, 19.358], [0.671, 3.105, 19.585], [2.973, 10.07, 21.993], [8.222, 10.07, 21.996], [5.741, 8.319, 23.758], [4.324, 8.619, 15.284], [7.799, 5.465, 16.682], [1.102, 5.746, 16.466], [1.06, 3.464, 17.602], [9.672, 6.251, 15.668], [4.371, 7.245, 19.754], [7.188, 7.319, 15.572], [6.422, 1.957, 16.392], [3.876, 7.495, 12.582], [1.847, 3.602, 14.947], [9.02, 8.137, 14.648], [1.362, 0.182, 13.274], [6.966, 4.829, 20.197], [9.527, 4.59, 11.966], [5.706, 4.991, 13.494], [1.453, 5.779, 13.57], [4.917, 9.544, 19.619], [0.512, 7.049, 11.95], [1.884, 7.99, 16.012]]}, "structure_after_r2SCAN": {"cell_angstrom": [10.5, 10.5, 29.0], "elements": "O O O Si O Si Si Si Si O O O Si O O Si O O Si O Si O O Si O Si O Si O Si O O O O O Si O O Si O Si O O O O O O Si O O O O O O O Si O Si Si Si Si O Si O O O O O Si O O O O Hf O Hf Hf O O O O O O O O O Hf Hf O O O Hf O Hf O O O O Hf O Hf O O O Hf O Hf Hf O O O O Hf Hf Hf O Hf Hf O Hf O O O Hf Hf Hf O O O Hf O Hf O O O O O O O O Hf O O O O Gd Gd O O O O Gd O O Gd Gd O O Ca O Ca Gd O", "tags": "1010011110010111110000110000100011111101010100100001000111101011010101002212212212222111212111222221221121112122122111121111221212211121211112221111111111111111111", "positions_angstrom": [[2.418, 5.19, 10.364], [8.64, 5.703, 7.471], [2.209, 9.798, 9.006], [5.654, 4.928, 6.661], [6.681, 10.021, 8.771], [5.999, 0.956, 9.061], [2.002, 4.286, 13.397], [3.764, 4.593, 11.057], [1.449, 4.717, 9.135], [6.353, 4.644, 8.108], [8.553, 8.902, 7.353], [9.66, 1.927, 11.164], [1.719, 0.686, 8.452], [7.828, 0.487, 12.23], [7.492, 6.106, 11.769], [8.158, 0.605, 13.854], [4.597, 0.783, 9.836], [9.728, 0.113, 14.003], [2.967, 1.622, 5.883], [2.766, 3.223, 5.572], [8.082, 9.222, 8.85], [2.188, 3.916, 7.941], [8.092, 7.858, 9.766], [10.403, 3.347, 11.337], [8.873, 7.211, 5.324], [7.969, 4.474, 8.318], [9.904, 9.843, 5.312], [2.728, 4.519, 6.526], [6.781, 3.71, 12.189], [0.227, 0.651, 5.853], [0.451, 7.987, 6.694], [4.494, 1.259, 5.39], [3.014, 1.026, 11.99], [8.955, 10.273, 9.816], [8.192, 4.444, 9.875], [2.644, 8.307, 9.323], [1.917, 1.65, 9.751], [4.892, 5.771, 10.936], [8.563, 2.838, 5.93], [1.142, 3.274, 12.394], [8.208, 5.837, 5.9], [7.16, 1.694, 9.96], [2.876, 1.287, 7.477], [2.984, 5.868, 17.612], [8.455, 3.114, 7.544], [5.592, 3.574, 5.796], [3.488, 4.364, 12.673], [9.53, 8.482, 6.14], [0.432, 0.506, 7.469], [6.58, 5.996, 5.853], [1.726, 0.815, 5.191], [1.536, 7.805, 10.346], [4.114, 5.325, 6.787], [0.811, 6.047, 8.48], [7.326, 1.817, 5.515], [7.704, 7.648, 11.346], [6.188, 8.182, 11.508], [3.394, 1.61, 10.568], [4.772, 7.436, 11.199], [1.43, 6.865, 7.228], [8.366, 0.973, 10.795], [1.761, 5.754, 6.077], [7.865, 4.559, 11.465], [0.313, 3.859, 9.862], [8.563, 4.352, 5.245], [4.016, 3.141, 10.456], [5.712, 1.647, 7.629], [4.137, 8.165, 9.928], [5.797, 2.002, 6.058], [8.916, 8.066, 12.349], [2.737, 7.598, 7.858], [9.898, 2.016, 5.549], [8.1, 3.281, 21.84], [9.574, 10.28, 23.225], [7.541, 3.391, 17.588], [9.576, 3.28, 23.225], [1.737, 8.53, 22.122], [7.099, 8.783, 20.019], [0.37, 5.028, 23.593], [2.85, 6.78, 21.837], [6.086, 4.353, 15.482], [5.571, 6.782, 21.643], [8.429, 1.531, 23.654], [3.178, 5.03, 23.651], [8.098, 6.783, 21.841], [4.745, 0.236, 16.687], [4.477, 4.957, 16.608], [2.965, 7.57, 14.271], [0.369, 8.531, 23.596], [2.321, 0.739, 15.058], [5.57, 10.28, 21.644], [8.166, 10.554, 19.175], [1.444, 8.369, 20.087], [9.811, 7.282, 19.577], [0.323, 3.279, 21.637], [5.618, 1.53, 23.6], [2.852, 3.28, 21.837], [8.429, 8.532, 23.654], [4.324, 3.279, 23.227], [6.989, 1.501, 19.972], [6.987, 1.531, 22.129], [3.176, 1.531, 23.65], [3.978, 2.999, 16.82], [7.715, 1.938, 14.602], [6.989, 5.031, 22.127], [7.367, 10.585, 17.399], [2.526, 6.723, 19.347], [1.139, 10.295, 19.237], [0.321, 10.279, 21.638], [5.835, 8.324, 17.827], [0.321, 6.781, 21.638], [8.43, 5.033, 23.653], [7.911, 3.349, 19.489], [6.985, 8.532, 22.13], [1.739, 5.028, 22.122], [2.844, 9.487, 18.432], [2.915, 9.808, 16.474], [6.091, 9.155, 16.152], [9.545, 4.497, 19.496], [4.321, 10.28, 23.228], [3.753, 5.882, 14.984], [1.441, 0.694, 17.4], [1.828, 4.931, 20.026], [6.228, 6.912, 19.34], [1.738, 1.531, 22.121], [9.574, 6.781, 23.225], [8.253, 6.833, 18.514], [5.618, 5.03, 23.598], [1.361, 8.582, 13.226], [4.322, 6.779, 23.228], [5.573, 3.279, 21.643], [2.166, 2.339, 16.408], [0.6, 6.722, 18.297], [7.346, 9.875, 14.59], [3.176, 8.53, 23.649], [5.81, 5.721, 17.77], [0.369, 1.531, 23.593], [1.679, 1.565, 19.999], [9.803, 9.298, 19.044], [9.506, 1.722, 19.25], [0.596, 3.305, 19.46], [2.849, 10.28, 21.838], [8.098, 10.281, 21.841], [5.617, 8.53, 23.602], [4.267, 8.751, 15.171], [7.772, 5.598, 16.62], [1.082, 5.784, 16.349], [1.046, 3.594, 17.483], [9.643, 6.378, 15.572], [4.299, 7.444, 19.606], [7.118, 7.454, 15.451], [6.361, 2.088, 16.285], [3.924, 7.468, 12.538], [1.898, 3.661, 14.873], [9.011, 8.305, 14.661], [1.335, 0.313, 13.186], [6.901, 5.011, 20.059], [9.445, 4.483, 12.013], [5.66, 5.177, 13.479], [1.467, 5.822, 13.51], [4.878, 9.793, 19.394], [0.476, 7.082, 11.939], [1.832, 8.097, 15.889]]}, "run_times": ["melt and quench of 2 cells with the learned potential PET-MAD, 64 runs (163 atoms): 2,271 to 5,568 s each on 4 vCPUs (AMD EPYC, Intel Xeon).", "r²SCAN relaxation in VASP, 127 runs (163 atoms): 936 to 10,244 s each on 16 vCPUs (AMD EPYC, Intel Xeon).", "HSE06 single point in VASP, 4 runs (163 atoms): 1,462 to 2,427 s each on 16 vCPUs (AMD EPYC, Intel Xeon)."]}